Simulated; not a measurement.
{"formula": "FrEuBi", "space_group": "P4/nmm", "property": "refractive index and optical absorption", "method": {"name": "r²SCAN+rVV10 by independent particles, moved to HSE06's gap, without excitons, local fields, phonons or spin–orbit coupling", "program": "dft", "known_error": "In our test on PbTe, whose gap spin–orbit coupling nearly closes, this method falsely made it a solar cell of 28% efficiency."}, "notes": ["Spin–orbit coupling, which is left out, may change the gap and this spectrum.", "The onsets share the error of HSE06's gap. In our tests on three rock-salt chalcogenides of divalent europium, HSE06's gap was 1 to 1.5 eV narrower than the measured one, and we have no test on its other compounds.", "The remaining notes are on the crystal's structure and ground state.", "Nearly all the compounds of Fr from which the hull is built are copies of like elements' compounds, so a missing competing phase is likelier than usual.", "r²SCAN can make the volume of a compound of divalent Eu 5% too small.", "r²SCAN puts europium's filled 4f states too high, so the real gap may be much wider than r²SCAN's.", "With spin–orbit coupling a gap in r²SCAN+rVV10 is usually too narrow, so it needn't be nearer the real one than the gap without.", "r²SCAN+rVV10 can choose the wrong magnetic order, or give one to a crystal that really has none."], "caution": "Some of these results are doubtful; see the notes after them.", "values": {"refractive_index_at_long_wavelengths": 2.68, "electronic_permittivity": 7.16, "refractive_index_at_589_nm": 2.65, "refractive_index_at_589_nm_by_polarisation": {"across c": 2.6, "along c": 2.73}, "birefringence_at_long_wavelengths": 0.05, "birefringence_at_589_nm": 0.178, "abbe_number": null, "onset_of_direct_absorption_at_1_per_μm_eV": 1.24, "onset_above_band_gap_eV": 0.25, "onset_of_direct_absorption_at_10_per_μm_eV": 1.66, "direct_absorption_at_589_nm_per_μm": 7.3, "efficiency_of_an_ideal_solar_cell_0.5_μm_thick_by_direct_absorption_percent": 25.3}, "structure": {"origin_choice": 2, "cell": {"a": 5.657, "c": 9.032}, "sites": [["Fr", "2c", 0.25, 0.25, 0.3672], ["Eu", "2a", 0.75, 0.25, 0], ["Bi", "2c", 0.25, 0.25, 0.8064]], "relaxed_in": "r²SCAN+rVV10", "starting_structure": "a guess, made by putting other elements into another crystal's structure, with its cell estimated from like compounds, by learned potentials and a fit to DFT's volumes"}, "ground_state": {"method": "r²SCAN+rVV10", "program": "dft", "energy_above_hull_meV_per_atom": 0, "magnetic_order": "antiferromagnetic", "kind_of_order_is_decided_in_this_method": false}, "notes_on_the_results": {"notes": ["Spin–orbit coupling takes much of r²SCAN+rVV10's gap, so this spectrum, which lacks it, may be far from the real one.", "Every transition is moved up by 0.79 eV, which makes the least direct gap 0.99 eV, as in HSE06. That is also its band gap.", "The transition across r²SCAN+rVV10's least direct gap is weak: its Kane energy 2|p|²/m is 0.02 eV, as a mean over polarisations (0.03 across c and 0.00 along c). That is summed over the 11 transitions within about 0.03 eV of the lowest. The first transition at that point whose mean Kane energy is 1 eV or more lies 1.57 eV higher.", "Up to 8 eV, the mean ε₂, smoothed by 0.1 eV, has peaks of 3.3 at 1.7 eV, 10 at 3.9 eV, 9.8 at 4.6 eV and 3.0 at 6.8 eV.", "Light of 589 nm lies above the direct gap, so the index there is the real part of a complex one, which we haven't tested and which can change fast with the wavelength. The mean index rises by 0.5256 from 656 to 486 nm, for an Abbe number of 3.1, which doesn't count, since the crystal absorbs at or near those wavelengths.", "Sunlight (AM1.5G) offers 48.7 mA/cm² above the band gap of 0.99 eV, of which a film 500 nm thick on a mirror, with no reflection at its front, absorbs 39.5. With only the radiative loss of a perfect absorber with that gap, a film's efficiency would be 25.3%. That is as uncertain as the absorption near the edge.", "The shift exceeds the gap that it corrects, so the strength of the absorption near the edge is uncertain. Where that absorption is strong, the index is uncertain too, even at long wavelengths. In a magnet one shift for all transitions is crude, and those within an ion's own shell, which colour many such crystals, are missing. Its magnetic order, with its orbitals, has less symmetry than the given structure, and so adds to any difference between polarisations. Domains, or warmth, would average that part out. With Bi, spin–orbit coupling could lower the edge by anything from almost nothing to about 1.2 eV, and no value from this spectrum is corrected for that. If p, d or f levels of Bi form a band edge, spin–orbit coupling mixes them, which can brighten a weak or forbidden transition, though not one that parity forbids. r²SCAN+rVV10 misplaces the f levels of Eu, so the transitions from or to them are unreliable.", "The order of its spins splits polarisations that the given structure makes alike, so the spread of the onsets is unsure, and the birefringence may owe something to that order.", "The remaining notes are on the crystal's structure and ground state.", "The magnetic order is undecided, since the lowest states are too close to rank with confidence.", "In its magnetic order, a distortion strains the crystal by up to 0.3%, which is averaged out in the structure that is given."]}, "run_times": {"this_property": ["HSE06 single point with band energies, 3 runs (12 atoms, 8 k-points, spin-polarised): from 41 s (bands at 2 k-points) to 64 s (bands at 4 k-points) on 32 vCPUs (Intel Xeon), summing to 2.7 min.", "PBEsol+U single point, 2 runs (12 atoms, 4 k-points, spin-polarised): 23 to 26 s each on 4 vCPUs (Intel Xeon).", "PBEsol+U search for the lowest filling of the orbitals (12 atoms, 4 k-points, spin-polarised, light settings): 1.9 min on 4 vCPUs (Intel Xeon).", "r²SCAN+rVV10 single point with independent-particle optics, 2 runs (12 atoms, 64 k-points, spin-polarised): 63 s (1 k-point for the optics, 66 empty bands) and 40 min (142 empty bands, k·p interpolation between the k-points) on 16 vCPUs (Intel Xeon).", "Together these used 12 vCPU-hours."]}}